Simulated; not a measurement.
{"formula": "CsTlI4", "space_group": "P2_1/c", "property": "refractive index and optical absorption", "method": {"name": "r²SCAN+rVV10 by independent particles, moved to HSE06's gap, without excitons, local fields, phonons or spin–orbit coupling", "program": "dft", "known_error": "In our tests on 54 crystals with direct gaps over 1.2 eV, it missed the refractive index measured below the gap by 3% on average, while Abbe numbers were about a quarter too high, and absorption near the edge was often only half the measured."}, "notes": ["If p, d or f levels of Tl and I form a band edge, spin–orbit coupling mixes them, which can brighten a weak or forbidden transition, though not one that parity forbids, and can shrink the spread between polarisations.", "The onsets share the error of HSE06's gap. In our tests on ten halides of Tl or Pb, HSE06 without spin–orbit coupling missed the measured gap by 0.3 eV on average, either way.", "Coordinates of k are in the reciprocal axes of the conventional cell.", "The remaining notes are on the crystal's structure and ground state.", "The gap of a halide in r²SCAN+rVV10 is typically 25 to 35% too narrow, by our tests.", "With spin–orbit coupling a gap in r²SCAN+rVV10 is usually too narrow, so it needn't be nearer the real one than the gap without."], "caution": "Some of these results are doubtful; see the notes after them.", "structure": {"cell": {"a": 7.224, "b": 18.66, "c": 8.445, "beta": 104.43}, "sites": [["Cs", "4e", 0.1898, 0.1322, 0.2902], ["Tl", "4e", 0.1876, 0.6276, 0.7965], ["I", "4e", 0.209, 0.1564, 0.7931], ["I", "4e", 0.2758, 0.5459, 0.0857], ["I", "4e", 0.2768, 0.5441, 0.5521], ["I", "4e", 0.3492, 0.7367, 0.3635]], "relaxed_in": "r²SCAN+rVV10", "starting_structure": "a calculated one from the Materials Project"}, "values": {"refractive_index_at_long_wavelengths": 2.18, "electronic_permittivity": 4.75, "refractive_index_at_589_nm": 2.56, "refractive_index_at_589_nm_by_polarisation": {"nearly perpendicular to the bc plane": 2.46, "along b": 2.51, "at 7° from c": 2.71}, "birefringence_at_long_wavelengths": 0.066, "birefringence_at_589_nm": 0.248, "abbe_number": null, "onset_of_direct_absorption_at_1_per_μm_eV": 2.14, "onset_above_band_gap_eV": 0.16, "onset_of_direct_absorption_at_10_per_μm_eV": 2.55, "direct_absorption_at_589_nm_per_μm": 0.42, "efficiency_of_an_ideal_solar_cell_0.5_μm_thick_by_direct_absorption_percent": 18.6}, "ground_state": {"method": "r²SCAN+rVV10", "program": "dft", "energy_above_hull_meV_per_atom": 24, "magnetic_order": "none"}, "notes_on_the_results": {"notes": ["Every transition is moved up by 0.59 eV, which makes the least direct gap 1.98 eV, as in HSE06. That is also its band gap.", "The transition across r²SCAN+rVV10's least direct gap, at the zone-boundary point k = (0.5, 0, 0), is forbidden or nearly so: its Kane energy 2|p|²/m is under 0.01 eV. The first transition at that point whose mean Kane energy is 1 eV or more lies 0.74 eV higher.", "Some polarisation reaches 1 per μm at 2.10 eV, and at 2.34 eV all of them do, a spread of 0.24 eV. The first polarisation lies along c and the last along b, 90° apart.", "Up to 9 eV, the mean ε₂, smoothed by 0.1 eV, has peaks of 4.8 at 3.1 eV, 2.5 at 4.5 eV and 5.6 at 7.6 eV.", "Light of 589 nm lies above the direct gap, so the index there is the real part of a complex one, which we haven't tested and which can change fast with the wavelength. The mean index rises by 0.3682 from 656 to 486 nm, for an Abbe number of 4.3, which doesn't count, since the crystal absorbs at or near those wavelengths.", "Sunlight (AM1.5G) offers 15.0 mA/cm² above the band gap of 1.98 eV, of which a film 500 nm thick on a mirror, with no reflection at its front, absorbs 12.0. With only the radiative loss of a perfect absorber with that gap, a film's efficiency would be 18.6%.", "Spin–orbit coupling, which is left out, narrows the least direct gap by 0.10 eV, and may move the onsets by as much.", "The remaining notes are on the crystal's structure and ground state.", "The ground state's band edges weren't searched for again with spin–orbit coupling, so its gap with that may be too wide."]}, "run_times": {"this_property": ["HSE06 single point with band energies (24 atoms, 6 k-points, bands at 6 k-points): 47 s on 32 vCPUs (AMD EPYC).", "r²SCAN+rVV10 single point with independent-particle optics (24 atoms, 18 k-points, 359 bands, k·p interpolation between the k-points): 1.8 min on 16 vCPUs (AMD EPYC).", "r²SCAN+rVV10 single point with independent-particle optics (24 atoms, 18 k-points, 1 k-point for the optics, 45 empty bands): 52 s on 16 vCPUs (AMD EPYC).", "Together these used 67 vCPU-minutes."]}}